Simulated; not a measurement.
{"formula": "C8H24InPSi2", "space_group": "P-1", "property": "relaxed structure and formation energy", "method": {"name": "r²SCAN+rVV10", "program": "dft", "known_error": "On molecular and organic crystals with hydrogen in our tests, none with a Hubbard U, it put 14 formation energies 0.1 eV per atom below their measured enthalpies, and made volumes 5% too small, on average. Its competing phases and elements may have used any of our builds. Put on one zero, their energies agreed within 0.13 meV per atom in nine of ten, but about one magnetic run in fifty ended in another state."}, "notes": ["The hull is built from a list of measured and predicted phases of these elements, in the same method. Most of those were relaxed by a learned potential and then loosely by DFT, which in a few left the potential's cell as it was.", "The formation energy leaves out zero-point energy, which matters with so much hydrogen.", "The cohesive energy is relative to free atoms, and not to free molecules.", "An organic compound can lie far above the hull and still keep, since its bonds change only over high barriers.", "The groups are judged by their atoms' distances, and leave out bonds to metals.", "A label such as Si1 counts that element's sites, in the structure's order.", "Another structure of this formula may hold other molecules, as an isomer does, and then isn't a form of the same compound.", "In a crystal of molecules, the gap in r²SCAN+rVV10 was typically 35 to 45% narrower than by G₀W₀ in our tests."], "structure": {"cell": {"a": 9.098, "b": 9.261, "c": 9.454, "alpha": 77.65, "beta": 83.03, "gamma": 65.6}, "sites": [["In", "2i", 0.0471, 0.1569, 0.0701], ["Si", "2i", 0.1862, 0.1203, 0.6519], ["Si", "2i", 0.2479, 0.6872, 0.2508], ["C", "2i", 0.117, 0.1587, 0.4632], ["C", "2i", 0.133, 0.6214, 0.8672], ["C", "2i", 0.2502, 0.2833, 0.6695], ["C", "2i", 0.2258, 0.4902, 0.2926], ["C", "2i", 0.2993, 0.1178, 0.0788], ["C", "2i", 0.318, 0.7205, 0.4147], ["C", "2i", 0.3619, 0.9213, 0.6902], ["C", "2i", 0.4003, 0.6863, 0.0991], ["P", "2i", 0.0103, 0.887, 0.1809], ["H", "2i", 0.0187, 0.2774, 0.4371], ["H", "2i", 0.0757, 0.0687, 0.4462], ["H", "2i", 0.0681, 0.557, 0.837], ["H", "2i", 0.1516, 0.4025, 0.6496], ["H", "2i", 0.2099, 0.5437, 0.9565], ["H", "2i", 0.1464, 0.4838, 0.3879], ["H", "2i", 0.1759, 0.4708, 0.2024], ["H", "2i", 0.2165, 0.1569, 0.3849], ["H", "2i", 0.2352, 0.7193, 0.5083], ["H", "2i", 0.21, 0.6438, 0.7748], ["H", "2i", 0.2934, 0.2656, 0.7773], ["H", "2i", 0.3067, 0.2327, 0.078], ["H", "2i", 0.3529, 0.0348, 0.1774], ["H", "2i", 0.3303, 0.8357, 0.3941], ["H", "2i", 0.3309, 0.8214, 0.6821], ["H", "2i", 0.3483, 0.284, 0.5903], ["H", "2i", 0.3435, 0.3901, 0.3146], ["H", "2i", 0.3701, 0.068, -0.0139], ["H", "2i", 0.3657, 0.6699, -0.001], ["H", "2i", 0.4059, 0.8996, 0.7984], ["H", "2i", 0.4192, 0.7981, 0.0768], ["H", "2i", 0.4366, 0.6253, 0.4433], ["H", "2i", 0.4619, 0.9193, 0.6122], ["H", "2i", 0.4838, 0.4127, 0.8703]], "relaxed_in": "r²SCAN+rVV10", "before_relaxation": {"source": "a calculated one from the Materials Project", "space_group": "P-1", "cell": {"a": 9.478, "b": 9.875, "c": 9.981, "alpha": 77.09, "beta": 80.7, "gamma": 64.48}, "sites": [["In", "2i", 0.0385, 0.1474, 0.0724], ["Si", "2i", 0.1771, 0.1282, 0.6641], ["Si", "2i", 0.2496, 0.69, 0.2407], ["C", "2i", 0.1169, 0.1605, 0.4845], ["C", "2i", 0.1481, 0.6549, 0.848], ["C", "2i", 0.2318, 0.2869, 0.6771], ["C", "2i", 0.236, 0.5, 0.2762], ["C", "2i", 0.2799, 0.1231, 0.0749], ["C", "2i", 0.3106, 0.7202, 0.3989], ["C", "2i", 0.3531, 0.9408, 0.6945], ["C", "2i", 0.4041, 0.6904, 0.0965], ["P", "2i", 0.0178, 0.8803, 0.1722], ["H", "2i", 0.0174, 0.2707, 0.4598], ["H", "2i", 0.0849, 0.0709, 0.4689], ["H", "2i", 0.1286, 0.6593, 0.7414], ["H", "2i", 0.1335, 0.3992, 0.6574], ["H", "2i", 0.1422, 0.5505, 0.9107], ["H", "2i", 0.1494, 0.4927, 0.3618], ["H", "2i", 0.204, 0.4777, 0.1849], ["H", "2i", 0.2152, 0.1616, 0.4091], ["H", "2i", 0.2292, 0.7172, 0.49], ["H", "2i", 0.2656, 0.6496, 0.8502], ["H", "2i", 0.2698, 0.2731, 0.7794], ["H", "2i", 0.2916, 0.2263, 0.0158], ["H", "2i", 0.3054, 0.1103, 0.1817], ["H", "2i", 0.3209, 0.8296, 0.3807], ["H", "2i", 0.3277, 0.8457, 0.6827], ["H", "2i", 0.3293, 0.2876, 0.6004], ["H", "2i", 0.3506, 0.4082, 0.3038], ["H", "2i", 0.3671, 0.0249, 0.0308], ["H", "2i", 0.3776, 0.671, 0.0013], ["H", "2i", 0.3945, 0.9166, 0.7974], ["H", "2i", 0.4167, 0.7987, 0.0742], ["H", "2i", 0.4266, 0.6291, 0.4233], ["H", "2i", 0.45, 0.9446, 0.6182], ["H", "2i", 0.4819, 0.4007, 0.8737]]}}, "values": {"formation_energy_eV_per_atom": -0.198, "energy_above_hull_meV_per_atom": 72, "cohesive_energy_eV_per_atom": 3.91, "band_gap_eV": 4.28, "gap_is_direct": false, "least_direct_gap_eV": 4.29, "density_g_per_cm3": 1.51, "volume_Å3_per_atom": 9.83, "magnetic_order": "none", "covalent_groups_of_non_metals_per_formula_unit": {"C6H18PSi2": 1, "CH3": 2}, "dimensions_of_bonding": 0, "is_polar": false, "nearest_neighbours_Å": {"C–H": 1.09, "Si–C": 1.87, "In–C": 2.18, "Si–P": 2.25}, "neighbours": {"In": "2 C at 2.18 Å (117° apart) and 2 P at 2.63 and 2.64 Å [InC₂P₂, with angles of 86 to 117°]", "Si1 and Si2": "3 C at 1.87 to 1.88 Å and 1 P at 2.25 Å [SiC₃P tetrahedron]", "C1, C3, C4, C6, C7 and C8": "3 H at 1.09 to 1.10 Å and 1 Si at 1.87 to 1.88 Å", "C2 and C5": "3 H at 1.09 Å and 1 In at 2.18 Å", "P": "2 Si at 2.25 Å (110° apart) and 2 In at 2.63 and 2.64 Å", "H1, H2, H3, H4, H5, H6, H7, H8, H9, H10, H11, H12, H13, H14, H15, H16, H17, H18, H19, H20, H21, H22, H23 and H24": "1 C at 1.09 to 1.10 Å"}, "shortest_distances_of_other_pairs_Å": {"Si–Si": 3.69, "In–In": 3.86, "In–Si": 3.92}, "lowest_mixture_of_other_formulas": [{"formula": "CH4", "space_group": "I-43m", "share_of_atoms": 0.833, "formation_energy_eV_per_atom": -0.258, "structure_is_from": "the Materials Project"}, {"formula": "SiC", "space_group": "P6_3mc", "share_of_atoms": 0.111, "formation_energy_eV_per_atom": -0.324, "structure_is_from": "the Materials Project"}, {"formula": "InP", "space_group": "F-43m", "share_of_atoms": 0.056, "formation_energy_eV_per_atom": -0.353, "structure_is_from": "the Materials Project"}], "energy_above_that_mixture_meV_per_atom": 72}, "notes_on_the_results": {"notes": ["DFT reaches this structure both by itself and after a learned potential has taken the relaxation's first steps. No distortion of lower symmetry was looked for, except any that an order of spins or orbitals brings, so the crystal may be unstable against one.", "Through its 2 C and 2 P, In shares an edge with 1 In, and corners with 4 Si. Through its 3 C and 1 P, each Si shares corners with 2 In and 1 Si (Si–P–Si 110°).", "The strongest bonds, judged by their lengths, form separate In₂Si₄C₁₆P₂H₄₈ groups, and the shortest contact between those is H–H at 2.19 Å. Between atoms other than H it is C–C at 3.61 Å.", "The formation energy is relative to fcc In, diamond Si, graphite, black P (measured enthalpies usually start from red P or else from white P, which lies higher) and H₂ molecules.", "Another structure of this formula, one from the Materials Project in space group P-1 too, is level with the crystal, and has nearly the same volume.", "No moments survive from a start with parallel spins.", "The band gap is indirect, from the zone-boundary point k = (0, 0, 0.5) to Γ. The least direct gap lies at Γ. Here k is in the reciprocal axes of the conventional cell."]}, "run_times": {"relaxation_and_ground_state": ["The learned potential PET-MAD, first guess at the structure, which DFT may not use (72 atoms): 58 s on 4 vCPUs (AMD EPYC).", "r²SCAN+rVV10 single point, 2 runs (72 atoms, 18 k-points, spin-polarised): 18 s each on 16 vCPUs (AMD EPYC).", "r²SCAN+rVV10 relaxation, 5 runs (72 atoms): from 11 s (12 k-points, 2 steps) to 46 s (18 k-points, 15 steps) on 16 vCPUs (AMD EPYC), summing to 2.4 min.", "r²SCAN+rVV10 single point with band energies, 2 runs (72 atoms, 18 k-points): 17 s (bands at 14 k-points) and 31 s (bands at 96 k-points) on 16 vCPUs (AMD EPYC).", "Together these used 65 vCPU-minutes."]}}